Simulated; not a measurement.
{"formula": "La12Co6Zn", "space_group": "Im-3", "property": "Bader charges", "method": {"name": "r²SCAN, with Bader's analysis of the density", "program": "our DFT code", "known_error": "In our tests on over 100 crystals, our DFT code's and VASP's mean charges of an element differed by 0.01 e in the median, and by about 0.3 e at most, in perchlorates, where our DFT code's match a calculation with all the electrons."}, "notes": ["A Bader charge is not an oxidation state: in a salt it's usually smaller, and in an alloy it also counts how the atoms share the space.", "Our own script averages the atoms' charges, and gives any maximum of the density on a bond between two like atoms of a non-metal or metalloid to those atoms.", "Electrons between the atoms, as in an electride, count as an atom's unless the density has a maximum there.", "The remaining notes are on the crystal's structure and ground state.", "r²SCAN puts the magnetic metals Cr, Fe and Co too low in energy beside many of their compounds, so one that has been made can seem unstable, most of all where that element is among its competing phases.", "r²SCAN can give a metal moments that are too large, or that the real one lacks, and can choose the wrong order."], "caution": "The crystal's structure or ground state is in some doubt; see the notes after the results.", "structure": {"cell": {"a": 10.138}, "sites": [["La", "24g", 0, 0.192, 0.3089], ["Co", "12e", 0.1119, 0, 0.5], ["Zn", "2a", 0, 0, 0]], "relaxed_in": "r²SCAN", "starting_structure": "a calculated one from the Alexandria database"}, "values": {"mean_charges_e": {"La": 0.82, "Co": -1.31, "Zn": -1.45}, "mean_basin_volumes_Å3": {"La": 28.5, "Co": 22.1, "Zn": 39.1}, "electrons_outside_the_atoms_per_formula_unit": 0.59}, "ground_state": {"method": "r²SCAN", "program": "our DFT code", "energy_above_hull_meV_per_atom": 72, "magnetic_order": "ferrimagnetic"}, "notes_on_the_results": {"notes": ["The density has maxima away from the nuclei, whose 0.59 electrons per formula unit belong to no atom.", "The remaining notes are on the crystal's structure and ground state.", "A non-collinear magnetic order, of which none was calculated, is likely to be lower."]}, "run_times": {"this_property": ["Our DFT code, r²SCAN single point with Bader charges (19 atoms, 6×6×6 k-mesh, spin-polarised): 2.4 min on 16 vCPUs (AMD EPYC)."]}}